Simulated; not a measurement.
{"formula": "BaFeAl4", "space_group": "Pmma", "property": "electric field gradients and quadrupole couplings", "method": {"name": "r²SCAN", "program": "dft", "known_error": "In our tests on 74 crystals, none a known magnet or with a U, 83 quadrupole couplings lay typically 10% from the measured ones, but small ones can be far off, and in four salts with nearly degenerate d orbitals Fe's Mössbauer splittings were mostly 1.6 to 3 times too large."}, "notes": ["The gradients are for atoms at rest. Vzz is the tensor's principal value of largest size. A coupling is the size of eQVzz/h, for the isotope's tabulated quadrupole moment Q (Stone, IAEA, INDC(NDS)-0833, 2021). A site's number counts its element's sites in the structure's order.", "The gradients are those of the magnetic state, whose order, uneven filling of the orbitals or slight distortion can give a site a gradient or an asymmetry that the structure's symmetry forbids. Where it makes a site's atoms differ, the largest is given. An NQR line leaves out the hyperfine field of that order, which would split it.", "The remaining notes are on the crystal's structure and ground state.", "r²SCAN puts the magnetic metals Cr, Fe and Co too low in energy beside many of their compounds, so one that has been made can seem unstable, most of all where that element is among its competing phases.", "r²SCAN can give a metal moments that are too large, or that the real one lacks, and can choose the wrong order."], "caution": "Some of these results are doubtful; see the notes after them.", "values": {"sites": {"Ba": {"Vzz_1e21_V_per_m2": -6.35, "asymmetry": 0.17, "isotope": "137Ba", "quadrupole_coupling_size_MHz": 36.3, "highest_NQR_line_MHz": 18.2}, "Fe": {"Vzz_1e21_V_per_m2": 4.24, "asymmetry": 0.66}, "Al1": {"Vzz_1e21_V_per_m2": -5.02, "asymmetry": 0.24, "Vzz_axis": "towards a neighbouring Fe", "isotope": "27Al", "quadrupole_coupling_size_MHz": 17.8, "highest_NQR_line_MHz": 5.28}, "Al2": {"Vzz_1e21_V_per_m2": 1.32, "asymmetry": 0.47, "Vzz_axis": "along a", "isotope": "27Al", "quadrupole_coupling_size_MHz": 4.68, "highest_NQR_line_MHz": 1.35}, "Al3": {"Vzz_1e21_V_per_m2": 2.06, "asymmetry": 0.65, "Vzz_axis": "at 88° to its shortest bond (to Fe)", "isotope": "27Al", "quadrupole_coupling_size_MHz": 7.3, "highest_NQR_line_MHz": 2.05}}}, "structure": {"cell": {"a": 7.934, "b": 4.026, "c": 7.947}, "sites": [["Ba", "2e", 0.25, 0, 0.4032], ["Fe", "2e", 0.25, 0, 0.8413], ["Al", "2a", 0, 0, 0], ["Al", "2f", 0.25, 0.5, 0.0531], ["Al", "4j", 0.0742, 0.5, 0.7584]], "relaxed_in": "r²SCAN", "starting_structure": "a calculated one from the Alexandria database"}, "ground_state": {"method": "r²SCAN", "program": "dft", "energy_above_hull_meV_per_atom": 59, "magnetic_order": "antiferromagnetic"}, "notes_on_the_results": {"notes": ["By Löwdin's projections, Al1's p orbital along the axis of Vzz holds 0.87 electrons, and the two across it 0.65 each on average; Al2's p orbital along the axis of Vzz holds 0.68 electrons, and the two across it 0.76 each on average; Al3's p orbital along the axis of Vzz holds 0.67 electrons, and the two across it 0.75 each on average. These counts move charge from anions to cations, so they compare only between sites with like neighbours, and to about 0.03 electron. In our tests such counts followed large changes of a gradient, but not always those of about 10%.", "At Ba and Fe, a coarser mesh of k-points may change the gradient by up to a quarter, or by 0.04 × 10²¹ V/m² where it is small."]}, "run_times": {"this_property": ["r²SCAN single point with electric field gradients, 2 runs (24 atoms, spin-polarised): 24 s (200 k-points) and 31 s (360 k-points) on 16 vCPUs (AMD EPYC).", "r²SCAN single point (24 atoms, 200 k-points, spin-polarised): 23 s on 16 vCPUs (AMD EPYC).", "Together these used 21 vCPU-minutes."]}}